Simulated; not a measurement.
{"material": "amorphous As₂₇Se₇₃", "family": "selector and phase-change alloys", "design": {"base": "Se", "second": "As", "second_percent": 27, "third": null, "third_percent": 0, "fourth": null, "fourth_percent": 0}, "nominal_atomic_percent": {"As": 27.0, "Se": 73.0}, "method": "One cell of this glass, which learned potentials quenched from the melt and DFT then relaxed. One cell's values scatter about the glass's. The melts were cooled under a load, which was chosen to bring six trial glasses near their measured densities. So fast a quench leaves more disorder than a real glass has, and the composition may really crystallise or unmix. VASP then calculated the cells in r²SCAN+rVV10 at one k-point, without spin. A cell counts as relaxed if no force is over 0.15 eV/Å. A learned potential proposes how the ions follow a strain or a field, and directions in which it slides are pinned. That can leave one cell's modulus a fifth too high. The moduli are Voigt's averages, an upper bound. Neighbours are counted within 0.4 Å of the sum of their covalent radii but not across four-membered rings, and their means are over the atoms. The mean bond length averages each kind of bond's median. The formation energy is from the elements' crystals and molecules, whose runs had their own cutoff and k-meshes, with no correction. The electrons' responses are plain r²SCAN's. The spectrum is of independent electrons on a finer mesh, with the empty bands raised by HSE06's shift. Tauc's line is fitted where α is 100,000 to 400,000 per cm. The index is at 1550 nm, from that spectrum alone. The index leaves out the defects' absorption, below the Tauc gap or under 0.25 eV in r²SCAN. A nearly gapless cell's index can be a fifth from the others'.", "check_against_measurements": {"summary": "Against measurements on chalcogenide films and glasses, this method's mean error, and its root-mean-square error in a change, were: density 3% low and 4% (32 cases, and 1 with no value); Young's modulus 14% low and 20% (32 cases); index 7% high and 11% (18 cases); dielectric constant κ 4% high and 24% (8 cases, and 2 with no value); Tauc gap 22% low and 29% (27 cases). Over amorphous materials of all sorts, they were 1% high and 2% for 50 bond lengths, and 1% high and 13% for 53 coordination numbers. Between like materials the Tauc gap did no better than predicting no change. There were too few cases to judge dielectric constant κ. No formation energy or thermal conductivity was compared.", "properties": {"density": {"bar": "met", "least_change_taken_as_resolved": "10%"}, "Young's modulus": {"bar": "missed, with an error in a change of 20%, against a bar of 13% and 44% for predicting no change", "least_change_taken_as_resolved": "22%"}, "refractive index": {"bar": "missed, with an error in a change of 11%, against a bar of 3.5% and 22% for predicting no change", "least_change_taken_as_resolved": "13%"}, "mean bond length": {"bar": "missed, with an error in a change of 2.7% among films, against a bar of 2% and 22% for predicting no change", "least_change_taken_as_resolved": "4%"}, "mean coordination number": {"bar": "missed, with an error in a change of 13% (15% among films), against a bar of 10% and 69% for predicting no change", "least_change_taken_as_resolved": "17%"}}, "failed": {"Tauc gap, between like materials": "an error in a change of 29%, against a bar of 9% and 24% for predicting no change"}}, "atoms_in_the_cell": {"As": 26, "Se": 71}, "density_g_per_cm3": 4.438, "youngs_modulus_gpa": 16.582, "mean_coordination": 2.247, "mean_bond_length_angstrom": 2.409, "formation_energy_ev_per_atom": 0.006, "bulk_modulus_gpa": 13.486, "shear_modulus_gpa": 6.402, "failures": [], "structure_from_the_learned_potential": {"cubic_cell_side_angstrom": 14.142, "positions_angstrom": {"As": [[4.884, 7.913, 4.453], [6.948, 5.285, 6.498], [5.385, 1.099, 1.43], [3.748, 3.778, 3.443], [13.813, 4.158, 8.544], [6.914, 5.355, 13.599], [1.987, 0.387, 11.615], [9.83, 6.388, 8.672], [2.948, 1.777, 7.895], [10.705, 5.209, 13.575], [10.881, 13.231, 13.005], [6.057, 10.142, 0.714], [0.172, 6.212, 13.116], [2.955, 9.036, 7.826], [13.502, 2.812, 12.024], [9.658, 11.358, 9.591], [5.565, 8.144, 11.857], [6.301, 1.069, 7.24], [10.809, 1.077, 10.162], [2.514, 12.503, 8.654], [4.794, 3.444, 11.675], [10.779, 11.34, 3.323], [13.832, 0.614, 4.132], [8.265, 8.432, 2.883], [13.178, 4.044, 5.036], [9.976, 12.876, 6.122]], "Se": [[5.633, 7.892, 1.04], [1.547, 14.061, 7.159], [1.559, 8.788, 11.226], [13.375, 2.449, 6.842], [11.727, 10.997, 13.534], [11.966, 12.082, 9.596], [2.557, 9.163, 13.344], [0.287, 2.839, 3.364], [12.009, 11.79, 5.418], [11.061, 1.647, 1.496], [10.265, 9.128, 4.168], [1.17, 10.643, 7.77], [4.471, 1.767, 5.93], [4.816, 6.343, 6.389], [8.759, 12.429, 4.107], [12.293, 5.958, 11.83], [3.322, 13.034, 12.946], [6.198, 10.379, 12.454], [8.069, 2.019, 5.766], [13.833, 9.187, 1.714], [1.034, 10.509, 0.325], [6.76, 4.123, 8.623], [10.063, 9.531, 12.74], [10.201, 5.853, 4.271], [5.987, 12.953, 6.28], [7.63, 6.923, 11.864], [8.471, 10.269, 1.348], [5.964, 8.592, 9.497], [10.619, 9.252, 10.43], [6.755, 11.368, 7.778], [0.573, 7.07, 6.81], [7.174, 2.208, 3.595], [1.277, 8.765, 3.47], [14.064, 0.679, 12.999], [3.239, 2.027, 1.813], [1.052, 12.591, 10.578], [6.125, 4.271, 3.083], [10.241, 4.202, 7.675], [11.322, 7.831, 7.437], [11.538, 6.909, 2.503], [3.748, 11.821, 2.257], [4.808, 4.927, 9.697], [1.583, 6.45, 11.15], [7.125, 3.279, 12.269], [10.911, 3.627, 4.215], [8.754, 12.266, 12.299], [0.354, 13.402, 2.255], [2.995, 5.627, 2.048], [1.38, 6.446, 3.634], [8.765, 0.216, 9.232], [0.965, 2.883, 10.089], [9.711, 13.998, 0.828], [9.19, 10.773, 7.182], [6.793, 9.352, 4.593], [11.485, 0.695, 3.753], [5.455, 13.283, 2.858], [10.728, 3.446, 9.898], [7.651, 14.109, 11.306], [12.155, 0.032, 8.46], [13.35, 7.713, 8.629], [10.443, 2.921, 13.148], [4.263, 0.705, 9.508], [5.151, 0.33, 13.318], [3.572, 9.652, 5.556], [12.299, 5.09, 1.285], [1.673, 5.129, 7.572], [1.865, 12.18, 3.619], [4.472, 10.427, 9.239], [8.217, 7.291, 7.165], [4.525, 5.232, 13.322], [0.772, 3.925, 13.604]]}}, "structure_relaxed_by_dft": {"cubic_cell_side_angstrom": 14.139, "positions_angstrom": {"As": [[4.802, 7.83, 4.584], [6.913, 5.263, 6.682], [5.417, 0.847, 1.337], [3.717, 3.451, 3.11], [13.73, 4.26, 8.56], [6.67, 5.338, 13.759], [2.157, 0.358, 11.617], [9.806, 6.333, 8.723], [3.068, 1.931, 7.977], [10.767, 5.5, 13.854], [11.04, 13.337, 12.86], [6.046, 10.317, 0.695], [0.201, 6.162, 13.064], [2.806, 8.966, 7.881], [13.496, 2.714, 12.02], [9.717, 11.257, 9.56], [5.688, 8.172, 12.142], [6.429, 1.215, 7.393], [11.115, 0.916, 9.897], [2.671, 12.548, 8.555], [4.492, 3.527, 11.722], [10.69, 11.172, 3.276], [13.585, 0.35, 4.394], [8.116, 8.369, 2.922], [13.113, 4.001, 4.975], [10.168, 13.377, 5.718]], "Se": [[5.354, 8.097, 0.977], [1.981, 14.132, 6.931], [1.382, 8.664, 11.028], [13.19, 2.552, 6.91], [11.782, 11.085, 13.452], [12.061, 11.904, 9.382], [2.612, 8.986, 13.055], [0.084, 2.505, 3.442], [11.903, 11.727, 5.347], [11.736, 2.072, 0.78], [10.044, 9.05, 4.278], [1.221, 10.79, 7.672], [4.724, 2.378, 6.225], [4.775, 6.372, 6.605], [8.777, 12.455, 3.935], [12.231, 5.872, 11.924], [3.215, 12.783, 12.936], [6.394, 10.432, 12.41], [8.138, 2.069, 5.745], [13.97, 8.971, 1.54], [1.224, 10.321, 0.221], [6.846, 4.201, 8.923], [10.155, 9.593, 12.678], [10.16, 5.959, 4.28], [6.03, 13.121, 6.406], [7.682, 6.841, 12.096], [8.435, 10.171, 1.329], [5.706, 8.281, 9.678], [10.706, 9.158, 10.396], [6.797, 11.535, 7.911], [0.504, 7.066, 6.669], [7.27, 2.049, 3.556], [1.33, 8.539, 3.36], [0.105, 0.623, 12.97], [3.437, 2.148, 1.074], [1.072, 12.79, 10.357], [6.115, 4.069, 3.023], [10.029, 4.097, 7.721], [11.224, 7.761, 7.366], [11.529, 7.115, 2.616], [3.542, 11.802, 2.456], [4.744, 4.924, 9.682], [1.417, 6.306, 10.958], [6.758, 3.238, 12.47], [10.817, 3.726, 4.156], [8.718, 12.734, 12.481], [0.012, 13.208, 2.41], [2.902, 5.419, 1.976], [1.343, 6.224, 3.634], [8.973, 0.158, 9.124], [0.864, 2.858, 10.071], [10.801, 14.106, 1.018], [9.011, 10.807, 7.305], [6.66, 9.338, 4.608], [11.242, 0.861, 4.189], [5.009, 13.488, 3.191], [10.904, 3.326, 9.799], [8.04, 0.478, 11.277], [12.322, 13.928, 8.126], [13.311, 7.987, 8.395], [10.059, 3.175, 13.593], [4.491, 0.883, 9.562], [5.277, 13.736, 13.439], [3.532, 9.608, 5.661], [12.468, 5.316, 1.395], [1.618, 5.128, 7.513], [1.563, 11.931, 3.684], [4.355, 10.167, 9.416], [8.117, 7.29, 7.31], [4.326, 5.534, 13.152], [0.759, 3.871, 13.584]]}}, "run_times": ["melt and quench on a learned NEP in LAMMPS, and an anneal on PET-MAD-S 1.6, 6 runs (97 to 103 atoms): 1,077 to 1,174 s each on 4 vCPUs (AMD EPYC).", "r²SCAN+rVV10 relaxation in VASP, 6 runs (97 to 103 atoms): 555 to 2,045 s each on 16 vCPUs (AMD EPYC).", "r²SCAN response to a field in VASP, 2 runs (97 atoms): 2,065 to 2,192 s each on 16 vCPUs (AMD EPYC).", "r²SCAN+rVV10 force constants in VASP, 2 runs (97 atoms): 544 to 686 s each on 16 vCPUs (AMD EPYC).", "r²SCAN+rVV10 elastic constants in VASP, 6 runs (97 to 103 atoms): 584 to 1,837 s each on 16 vCPUs (AMD EPYC, Intel Xeon).", "HSE06 levels in VASP, 4 runs (97 to 103 atoms): 159 to 267 s each on 16 vCPUs (AMD EPYC).", "r²SCAN optical spectrum in VASP, 4 runs (97 to 103 atoms): 513 to 1,028 s each on 16 vCPUs (AMD EPYC).", "r²SCAN response to a field in VASP, with no result, 2 runs: 96 to 119 s each on 16 vCPUs (AMD EPYC)."]}